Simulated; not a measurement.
{"formula": "La3YSb3", "space_group": "C2", "property": "Mössbauer parameters", "of": {"nucleus": "121Sb"}, "method": {"name": "r²SCAN+rVV10", "program": "dft", "known_error": "In our tests its isomer shifts missed 16 measured ones by 0.5 mm/s on average, and its quadrupole couplings missed 83 measured ones of various elements, three of them Sb's, by 10% in the median."}, "notes": ["The parameters are for atoms at rest. Velocities are for the γ ray of 37.13 keV. The coupling is eQVzz, for the ground level's tabulated quadrupole moment Q of −543 mb (Stone, IAEA, INDC(NDS)-0833, 2021). A site's number counts its element's sites in the structure's order.", "The isomer shift is against InSb, from the density at the nucleus by a straight line that is fitted to the measured shifts of 16 sites. In our tests that line put InSb itself at +0.47 mm/s, and not at zero. How well it ranks similar crystals hasn't been tested.", "Spin–orbit coupling is left out, which can move the gradients at and beside Sb. In our tests it moved some heavy elements' by next to nothing, and Bi's in Bi₂Se₃ by over half."], "structure": {"cell": {"a": 13.443, "b": 9.546, "c": 9.537, "beta": 134.7}, "sites": [["La", "4c", 0.0658, 0, 0.3891], ["La", "4c", 0.1777, 0.2421, 0.1031], ["La", "4c", 0.1754, 0.3885, 0.7465], ["Y", "4c", 0.0708, 0.638, 0.253], ["Sb", "2a", 0, 0.9312, 0], ["Sb", "2b", 0, 0.6937, 0.5], ["Sb", "4c", 0.132, 0.3231, 0.3787], ["Sb", "4c", 0.2371, 0.5692, 0.1187]], "relaxed_in": "r²SCAN+rVV10", "starting_structure": "a calculated one from the Materials Project"}, "values": {"sites": {"Sb1": {"isomer_shift_mm_per_s": 1.3, "quadrupole_coupling_mm_per_s": -3.71, "Vzz_1e21_V_per_m2": 8.47, "asymmetry": 0.65, "Vzz_axis": "along b"}, "Sb2": {"isomer_shift_mm_per_s": 1.45, "quadrupole_coupling_mm_per_s": 2.45, "Vzz_1e21_V_per_m2": -5.58, "asymmetry": 0.44, "Vzz_axis": "at 82° to its shortest bond (to Y)"}, "Sb3": {"isomer_shift_mm_per_s": 1.36, "quadrupole_coupling_mm_per_s": -3.61, "Vzz_1e21_V_per_m2": 8.23, "asymmetry": 0.69, "Vzz_axis": "at 62° to its shortest bond (to Y)"}, "Sb4": {"isomer_shift_mm_per_s": 1.38, "quadrupole_coupling_mm_per_s": -3.24, "Vzz_1e21_V_per_m2": 7.38, "asymmetry": 0.56, "Vzz_axis": "at 88° to its shortest bond (to Y)"}}, "mean_isomer_shift_mm_per_s": 1.37}, "ground_state": {"method": "r²SCAN+rVV10", "program": "dft", "energy_above_hull_meV_per_atom": 28, "magnetic_order": "none"}, "notes_on_the_results": {"notes": ["By Löwdin's projections, Sb1's valence shell holds 1.51 s and 3.78 p electrons, of which the p orbital along the axis of Vzz holds 1.26 electrons, and the two across it 1.26 each on average; Sb3's valence shell holds 1.51 s and 3.81 p electrons, of which the p orbital along the axis of Vzz holds 1.26 electrons, and the two across it 1.27 each on average; Sb4's valence shell holds 1.50 s and 3.81 p electrons, of which the p orbital along the axis of Vzz holds 1.26 electrons, and the two across it 1.28 each on average. These counts move charge from anions to cations, so they compare only between sites with like neighbours, and to about 0.03 electron. In our tests an imbalance of under 0.2 electron followed the gradient poorly. In a few test crystals an s electron was worth about −19 mm/s of shift, and a p electron +1."]}, "run_times": {"this_property": ["r²SCAN+rVV10 single point with electric field gradients, 2 runs (14 atoms): 36 s (6×6×6 k-mesh) and 65 s (500 k-points) on 16 vCPUs (AMD EPYC).", "r²SCAN+rVV10 single point (14 atoms, 6×6×6 k-mesh): 57 s on 16 vCPUs (AMD EPYC).", "Together these used 42 vCPU-minutes."]}}